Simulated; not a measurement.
{"formula": "InGa", "space_group": "Pmmn", "property": "relaxed structure and formation energy", "method": {"name": "r²SCAN", "program": "dft", "known_error": "On alloys and other crystals with few anions or none in our tests, it missed measured formation enthalpies by 0.05 eV per atom and volumes by 1.5% on average. Its competing phases and elements may have used any of our builds. Put on one zero, their energies agreed within 0.13 meV per atom in nine of ten, but about one magnetic run in fifty ended in another state."}, "notes": ["DFT took every step of the relaxation. No distortion of lower symmetry was looked for, except any that an order of spins or orbitals brings, so the crystal may be unstable against one.", "The hull is built from a list of measured and predicted phases of these elements, in the same method. Most of those were relaxed by a learned potential and then loosely by DFT, which in a few left the potential's cell as it was.", "The states at the Fermi level are averaged over about 0.1 eV.", "The formation energy is relative to tetragonal In and α-Ga."], "caution": "Some of these results are doubtful; see the notes after them.", "structure": {"origin_choice": 2, "cell": {"a": 3.148, "b": 3.952, "c": 7.173}, "sites": [["In", "2a", 0.25, 0.25, 0.1536], ["Ga", "2a", 0.25, 0.25, 0.5898]], "relaxed_in": "r²SCAN", "before_relaxation": {"source": "a calculated one from the Alexandria database", "space_group": "Pmmn", "origin_choice": 2, "cell": {"a": 3.274, "b": 3.653, "c": 7.765}, "sites": [["In", "2a", 0.25, 0.25, 0.1532], ["Ga", "2a", 0.25, 0.25, 0.5913]]}}, "values": {"formation_energy_eV_per_atom": 0.094, "energy_above_hull_meV_per_atom": 94, "cohesive_energy_eV_per_atom": 2.52, "band_gap_eV": 0.0, "states_at_fermi_level_per_eV_per_atom": 0.4, "unenhanced_sommerfeld_coefficient_mJ_per_K2_per_mol_of_atoms": 0.94, "density_g_per_cm3": 6.87, "volume_Å3_per_atom": 22.31, "magnetic_order": "none", "dimensions_of_bonding": 3, "is_polar": false, "nearest_neighbours_Å": {"Ga–Ga": 2.84, "In–Ga": 3.13}, "neighbours": {"In": "5 Ga at 3.13 Å and 6 In (2 at 3.15 and 4 at 3.35 Å)", "Ga": "6 Ga (4 at 2.84 and 2 at 3.15 Å) and 5 In at 3.13 Å"}, "lowest_mixture_of_other_formulas": [{"formula": "Ga", "share_of_atoms": 0.5}, {"formula": "In", "share_of_atoms": 0.5}], "energy_above_that_mixture_meV_per_atom": 94, "lower_form_from_a_second_start": {"space_group": "Pmmn", "origin_choice": 2, "cell": {"a": 3.202, "b": 3.253, "c": 8.508}, "sites": [["In", "2a", 0.25, 0.25, 0.1474], ["Ga", "2a", 0.25, 0.25, 0.5994]]}}, "notes_on_the_results": {"notes": ["In a separate calculation of its elastic constants at 0 K, a strain lowered the structure's energy, so it came out mechanically unstable. These values are for it undistorted.", "Started from a learned potential's guess instead, DFT relaxes the crystal into another form, with space group P4/nmm and 22.16 Å³ per atom, which is 4 meV per atom lower.", "That form is given in the lower symmetry that it has within 0.03 Å.", "Neighbours in that form: In has 4 Ga at 3.14 Å and 8 In (2 at 3.20, 2 at 3.25 and 4 at 3.39 Å). Ga has 8 Ga (4 at 2.84, 2 at 3.20 and 2 at 3.25 Å) and 4 In at 3.14 Å [cuboctahedron].", "The other values and the later notes are of the crystal, and not of that form.", "Another structure of this formula, one from Alexandria in space group P2_1/m, lies 33 meV per atom below the crystal. That structure has a formation energy of 0.061 eV per atom and 22.4 Å³ per atom, and is listed with 4 atoms in its primitive cell. On its own mesh of k-points, that structure's gap is zero in r²SCAN.", "No moments survive from a start with parallel spins."]}, "run_times": {"relaxation_and_ground_state": ["The learned potential PET-MAD, first guess at the structure, which DFT may not use (4 atoms): 10 s on 4 vCPUs (Intel Xeon).", "r²SCAN single point, 6 runs (4 atoms): from 9 s (100 k-points, spin-polarised) to 15 s (336 k-points, spin-polarised, light settings) on 4 vCPUs (Intel Xeon), summing to 65 s.", "r²SCAN relaxation, 9 runs (4 atoms): from 12 s (168 k-points, 6 steps) to 49 s (432 k-points, 14 steps) on 4 vCPUs, summing to 4.1 min.", "r²SCAN relaxation, 3 runs (4 atoms): from 9 s (2,352 k-points, 6 steps) to 32 s (2,240 k-points, 10 steps) on 16 vCPUs, summing to 62 s.", "r²SCAN single point with band energies (4 atoms, 480 k-points, bands at 414 k-points): 12 s on 4 vCPUs (AMD EPYC).", "Together these used 39 vCPU-minutes."]}}